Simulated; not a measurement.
{"formula": "Ba2RuH6", "space_group": "Fm-3m", "property": "Seebeck coefficient against doping and temperature", "of": {"carriers": "electrons"}, "method": {"name": "Boltzmann equation at a constant relaxation time, on HSE06's bands with spin–orbit coupling, as our own script fitted them to its levels and r²SCAN's", "program": "The DFT code and BoltzTraP2 26.3.1", "known_error": "In our only tests with gaps over 1 eV in r²SCAN, on three oxides and TiCoSb, whose gaps reach 2.2 eV, it fell short of all 14 measured coefficients, typically by a third."}, "notes": ["BoltzTraP2 interpolated the bands from 113 k-points that symmetry leaves distinct, and misses further points near the edges by about 1 meV.", "Each mass is that of one parabolic band with as many electrons and the same conductivity or Seebeck coefficient.", "While one sign of carrier conducts, the coefficient depends on how the relaxation time changes with energy, and not on its length. The second set of values has scattering in proportion to the density of states, which in doped crystals missed measurements by more, nearly always falling short, and sometimes had the wrong sign.", "Doping only moves the Fermi level in the static crystal's bands, which is crude at 10²¹ per cm³. Phonon drag and polarons are left out, and whether the crystal can be so doped or so heated isn't calculated.", "The remaining notes are on the crystal's structure and ground state.", "The gap in r²SCAN is typically 20 to 30% too narrow, by our tests."], "caution": "Some of these results are doubtful; see the notes after them.", "values": {"net_doping_per_cm3": [1e+18, 1e+19, 1e+20, 1e+21], "seebeck_coefficient_microvolt_per_K": {"300 K": [-694, -496, -299, -109], "600 K": [-752, -554, -355, -156], "900 K": [-780, -582, -383, -182]}, "seebeck_coefficient_with_scattering_by_density_of_states_microvolt_per_K": {"300 K": [-669, -471, -280, -115], "600 K": [-756, -558, -360, -168], "900 K": [-791, -592, -394, -196]}, "conductivity_over_relaxation_time_1e18_per_ohm_m_s": {"300 K": [0.023, 0.23, 2.3, 23], "600 K": [0.023, 0.23, 2.3, 23], "900 K": [0.023, 0.23, 2.3, 22]}, "fermi_level_above_the_conduction_band_bottom_eV": {"300 K": [-0.15, -0.09, -0.02, 0.07], "600 K": [-0.34, -0.22, -0.1, 0.05], "900 K": [-0.54, -0.37, -0.18, 0.02]}, "conductivity_mass_in_electron_masses": {"300 K": [1.2, 1.2, 1.2, 1.2], "600 K": [1.2, 1.2, 1.2, 1.2], "900 K": [1.2, 1.2, 1.2, 1.3]}, "seebeck_mass_in_electron_masses": {"300 K": [4.7, 4.7, 4.7, 4.0], "600 K": [3.7, 3.7, 3.7, 3.2], "900 K": [3.1, 3.1, 3.0, 2.7]}, "highest_power_factor_over_relaxation_time_1e10_W_per_m_K2_s": {"300 K": 32, "600 K": 57, "900 K": 75}, "doping_at_that_power_factor_per_cm3": {"300 K": 5e+20, "600 K": 8e+20, "900 K": 1e+21}, "seebeck_coefficient_at_that_power_factor_microvolt_per_K": {"300 K": -164, "600 K": -176, "900 K": -182}, "gap_of_these_bands_eV": 3.13}, "structure": {"cell": {"a": 8.031}, "sites": [["Ba", "8c", 0.25, 0.25, 0.25], ["Ru", "4a", 0, 0, 0], ["H", "24e", 0.2151, 0, 0]], "relaxed_in": "r²SCAN", "starting_structure": "a calculated one from the Materials Project"}, "ground_state": {"method": "r²SCAN", "program": "dft", "energy_above_hull_meV_per_atom": 0, "magnetic_order": "none"}, "notes_on_the_results": {"notes": ["The bands are r²SCAN's, corrected by a fit to HSE06's own levels at 56 k-points. Near the edges the fit misses a point that is left out of it by about 2 meV, on average.", "The bands have a gap of 3.13 eV, against a gap of 2.10 eV in r²SCAN with spin–orbit coupling.", "Within 0.3 eV of their bottom, the conduction bands have minima at X (3 valleys). Valleys with a barrier of under 15 meV between them count as one.", "The highest power factor is sought among the dopings of 10¹⁷ to 10²¹ per cm³ that give the coefficient the carriers' own sign, and leave the Fermi level within 0.5 eV of the gap. At 900 K it is still rising at one of those limits."]}, "run_times": {"this_property": ["r²SCAN+SOC single point with band energies, 3 runs (9 atoms, 4×4×4 k-mesh): from 8 s (bands at 8 k-points) to 17 s (bands at 22 k-points) on 4 vCPUs, summing to 35 s.", "r²SCAN+SOC single point with band energies, 2 runs (9 atoms, 4×4×4 k-mesh): 8 s (bands at 41 k-points) and 9 s (bands at 70 k-points) on 16 vCPUs (AMD EPYC).", "Gaussian-process model of a hybrid's correction to the bands, 3 runs: 1 to 2 s each on 4 vCPUs (AMD EPYC), summing to 4 s.", "HSE06+SOC single point with band energies, 2 runs (9 atoms, 4×4×4 k-mesh, light settings): 36 s (bands at 28 k-points) and 42 s (bands at 20 k-points) on 16 vCPUs (AMD EPYC).", "BoltzTraP2, band interpolation and Boltzmann transport (9 atoms, 5 bands, 113 irreducible k-points): 7 s on 4 vCPUs (AMD EPYC).", "BoltzTraP2, band interpolation and search for valleys (9 atoms, 5 bands, 113 irreducible k-points): 4 s on 4 vCPUs (AMD EPYC).", "Together these used 29 vCPU-minutes."]}}